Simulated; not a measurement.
{"formula": "FrMgGaF6", "space_group": "Imma", "property": "band gap", "method": {"name": "HSE06, without phonons or spin–orbit coupling, but for the values that name the coupling", "program": "dft"}, "notes": ["HSE06's band edges were sought on its k-mesh, at points where the ground state's bands lie at or near their edges, and where its own levels pointed to a narrower gap. So a place that symmetry doesn't fix is usually taken from those bands, and is only rough.", "The change that spin–orbit coupling makes to the gap is from HSE06 made self-consistent with it.", "Coordinates of k are in the reciprocal axes of the conventional cell.", "The remaining notes are on the crystal's structure and ground state.", "Nearly all the compounds of Fr from which the hull is built are copies of like elements' compounds, so a missing competing phase is likelier than usual."], "structure": {"cell": {"a": 7.264, "b": 7.289, "c": 10.274}, "sites": [["Fr", "4e", 0, 0.25, 0.6193], ["Mg", "4c", 0.25, 0.25, 0.25], ["Ga", "4a", 0, 0, 0], ["F", "4e", 0, 0.25, 0.3183], ["F", "4e", 0, 0.25, 0.937], ["F", "16j", 0.184, 0.054, 0.1216]], "relaxed_in": "r²SCAN", "starting_structure": "a guess, made by putting other elements into another crystal's structure, with its cell estimated from like compounds, by learned potentials and a fit to DFT's volumes"}, "values": {"band_gap_eV": 8.0, "gap_type": "indirect", "valence_top_at": "near k = (0.58, 0, 0)", "conduction_bottom_at": "Γ", "least_direct_gap_eV": 8.11, "least_direct_gap_at": "Γ", "band_gap_with_spin_orbit_eV": 7.93, "gap_type_with_spin_orbit": "direct, or nearly so", "least_direct_gap_with_spin_orbit_eV": 7.93}, "ground_state": {"method": "r²SCAN", "program": "dft", "energy_above_hull_meV_per_atom": 0, "band_gap_eV": 6.63, "band_gap_with_spin_orbit_eV": 6.63, "magnetic_order": "none"}, "notes_on_the_results": {"on_the_method": {"known_error": "In our tests on 19 halides to which it gave over 6 eV, HSE06 was 2 eV narrower than the measured gap on average."}}, "run_times": {"this_property": ["HSE06 single point with band energies (18 atoms, 3×3×3 k-mesh, bands at 6 k-points): 32 s on 32 vCPUs (Intel Xeon).", "HSE06 single point with band energies (18 atoms, 16 k-points, bands at 1 k-point): 8 s on 16 vCPUs (AMD EPYC).", "HSE06+SOC single point with band energies (18 atoms, 16 k-points, bands at 1 k-point): 3.8 min on 32 vCPUs (Intel Xeon).", "Together these used 2.3 vCPU-hours."]}}